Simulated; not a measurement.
{"formula": "Sc2CoAl3", "space_group": "P6_3/mmc", "property": "relaxed structure and formation energy", "method": {"name": "r²SCAN", "program": "dft", "known_error": "On magnetic metals in our tests, it missed measured formation enthalpies by 0.08 eV per atom and volumes by 2% on average. Its competing phases and elements may have used one too. Put on one zero, their energies agreed within 0.13 meV per atom in nine of ten, but about one magnetic run in fifty ended in another state."}, "notes": ["A learned potential took the relaxation's first steps, and DFT finished it. No distortion of lower symmetry was looked for, except any that an order of spins or orbitals brings, so the crystal may be unstable against one.", "The hull is built from a list of measured and predicted phases of these elements, in the same method. Most of those were relaxed by a learned potential and then loosely by DFT, which in a few left the potential's cell as it was.", "In our tests the cohesive energies of 22 transition metals missed by 0.4 eV per atom on average, and a compound carries its elements' errors in proportion.", "The states at the Fermi level are averaged over about 0.1 eV.", "The formation energy is relative to hcp Sc (ferromagnetic in r²SCAN, unlike the real metal; the moments lower that metal by about 40 meV per Sc atom), ferromagnetic fcc Co (lower in r²SCAN than its usual form) and fcc Al.", "Our list of phases has no other structure of this formula, so none was compared.", "r²SCAN puts the magnetic metals Cr, Fe and Co too low in energy beside many of their compounds, so one that has been made can seem unstable, most of all where that element is among its competing phases. In our tests, the formation energies of CoSb, Co₂P, Zr₂Co, HfCo₂, FeGe, FeSi and Cr₃Si lay about 0.1 to 0.2 eV per atom above measured ones, but those of Pt's alloys with Cr or Fe (CrPt₃, FePt, FePt₃ and Fe₃Pt) lay about as far below.", "r²SCAN can give a metal moments that are too large, or that the real one lacks, and can choose the wrong order."], "structure": {"cell": {"a": 5.268, "c": 8.238}, "sites": [["Sc", "4f", "1/3", "2/3", 0.0564], ["Co", "2a", 0, 0, 0], ["Al", "6h", 0.8358, 0.6716, 0.25]], "relaxed_in": "r²SCAN", "before_relaxation": {"source": "a calculated one from the Open Quantum Materials Database", "space_group": "P6_3/mmc", "cell": {"a": 5.282, "c": 8.235}, "sites": [["Sc", "4f", "1/3", "2/3", 0.0558], ["Co", "2a", 0, 0, 0], ["Al", "6h", 0.8356, 0.6712, 0.25]]}}, "values": {"formation_energy_eV_per_atom": -0.537, "energy_above_hull_meV_per_atom": 0, "cohesive_energy_eV_per_atom": 4.46, "band_gap_eV": 0.0, "states_at_fermi_level_per_eV_per_atom": 0.23, "unenhanced_sommerfeld_coefficient_mJ_per_K2_per_mol_of_atoms": 0.53, "density_g_per_cm3": 3.85, "volume_Å3_per_atom": 16.5, "magnetic_order": "ferrimagnetic", "kind_of_order_is_decided_in_this_method": true, "net_moment_μB_per_formula_unit": 0.22, "dimensions_of_bonding": 3, "is_polar": false, "nearest_neighbours_Å": {"Co–Al": 2.55, "Sc–Al": 2.96}, "neighbours": {"Sc": "9 Al (3 at 2.96 and 6 at 3.08 Å), 3 Co at 3.08 Å and 4 Sc (3 at 3.18 and 1 at 3.19 Å)", "Co": "6 Al at 2.55 Å and 6 Sc at 3.08 Å [icosahedron]", "Al": "2 Co at 2.55 Å, 4 Al (2 at 2.59 and 2 at 2.67 Å) and 6 Sc (2 at 2.96 and 4 at 3.08 Å) [icosahedron]"}, "lowest_mixture_of_other_formulas": [{"formula": "Sc6Co5Al7", "space_group": "P6_3/mcm", "share_of_atoms": 0.6, "formation_energy_eV_per_atom": -0.509, "structure_is_by_analogy": true}, {"formula": "ScAl2", "space_group": "Fd-3m", "share_of_atoms": 0.4, "formation_energy_eV_per_atom": -0.53, "structure_is_from": "the Materials Project"}], "energy_above_that_mixture_meV_per_atom": -19}, "notes_on_the_results": {"notes": ["The relaxed crystal is itself among the listed phases, one built by analogy with a form of Lu₂CoAl₃.", "Its electrons could fill whole bands, but these overlap the next by at least 0.97 eV."]}, "run_times": {"relaxation_and_ground_state": ["The learned potential PET-OMat, first guess at the structure, which DFT may not use (12 atoms): 13 s on 4 vCPUs (Intel Xeon).", "r²SCAN single point, 4 runs (12 atoms): from 8 s (320 k-points, light settings) to 19 s (384 k-points, spin-polarised, light settings) on 4 vCPUs (AMD EPYC), summing to 58 s.", "r²SCAN single point, 11 runs (spin-polarised): from 10 s (12 atoms, 8×8×8 k-mesh, light settings) to 2.2 min (48 atoms, 216 k-points) on 16 vCPUs (AMD EPYC), summing to 6.7 min.", "r²SCAN relaxation, 4 runs (spin-polarised): from 15 s (12 atoms, 245 k-points, 5 steps) to 3.5 min (48 atoms, 216 k-points, 4 steps) on 16 vCPUs (AMD EPYC), summing to 5.8 min.", "r²SCAN single point (12 atoms, 320 k-points, spin-polarised, light settings): 24 s on 16 vCPUs (AMD EPYC).", "r²SCAN single point with band energies (12 atoms, 864 k-points, bands at 125 k-points, spin-polarised): 23 s on 16 vCPUs (AMD EPYC).", "Together these used 3.6 vCPU-hours."]}}